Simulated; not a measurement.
{"property": "core-level binding energies and their shifts (XPS)", "surface": "hydroxylated α-Al₂O₃(0001), with 15.3 bridging OH per nm²", "species": "Hhfac (hexafluoroacetylacetone (enol)), adsorbed whole. No atom of it is within bonding distance of the surface. It accepts 3 hydrogen bonds.", "structure_from": "r²SCAN+rVV10 in our DFT code relaxed it, after a search with a learned potential. It's the lowest structure found in which the adsorbate stays whole, but the search also met a lower product of a reaction. In that functional it lies at -0.87 eV from the clean slab and the free adsorbate.", "series": ["Core levels after adsorption of the β-diketones on hydroxylated α-Al₂O₃(0001), with 15.3 bridging OH per nm², changing the end groups", "Core levels after adsorption of Hhfac on hydroxylated crystalline oxides, changing the oxide", "Core levels after adsorption of Hhfac on the metals, nitrides and oxides that meet in selective deposition, changing the surface", "Core levels after adsorption of Hhfac on α-Al₂O₃(0001), changing how the surface is ended"], "slab": "The slab was cut from the bulk crystal, with 4 Al–O₃–Al layers, of which the lowest is held. Each outer Al was replaced by three H. Its back is bare and relaxed. Here its cell has 49 Al, 86 O, 23 H, 5 C and 6 F in all, on 1.37 nm², which makes 0.73 of the added species per nm².", "definition": "A binding energy is the energy that takes one electron out of that atom's core shell, with the other electrons relaxed and the nuclei held, as in the main line of an X-ray photoelectron spectrum (XPS). It counts from the clean face's vacuum level, with the substrate's own lines held where they are on the clean face, as spectra are aligned in practice. A measured spectrum counts from the sample's Fermi level, and so lies several eV lower, so it's the distances between the lines here, the substrate's included, that compare with one. A shift is this line less the other, so that a positive one is a higher binding energy. Its initial-state part is the change in the depth of the shell's Kohn–Sham level without a hole, and its final-state part is the rest, which is negative where the hole is better screened. Satellites, multiplets and vibrations are left out.", "method": "Plane-wave PAW DFT in VASP 6.6.1, in r²SCAN, HSE06 and PBEsol, all on that one structure, with a cutoff of 450 eV, real-space projectors, Gaussian smearing of 0.05 eV, the Γ point, and the Coulomb kernel cut off across the vacuum. The PAW files are Al_GW, O, H, C and F. Each energy is the difference of two self-consistent total energies, with and without the hole (ΔSCF). The hole is spherical and has no spin, and the rest of the core is frozen. The runs have no spin. The electron leaves the slab. Our own classical correction turns the thin slab, with a hole in every cell, into a thick solid with one hole. It treats the hole as a charge in a layered dielectric (after Komsa and Pasquarello, Phys. Rev. Lett. 110, 095505, 2013), whose permittivity is the slab's own answer to a field in r²SCAN. With a hole the bands' fillings are held, with few or no empty bands, so VASP's warnings of too few bands and of their order are expected. The energy is minimised until a step gains under 3 meV, or for at most 16 steps (twice, if those still gain over 30), in PBEsol from the ground state's orbitals, and then in each other functional from the last one's. That aims at the state which grows out of the ground state, though where the hole pulls an empty level down, electrons can drift into it. Charges are Bader's, from critic2, and count the hole's own. They're only a rough guide to a shift, since a hole makes its atom's basin swell, and the border between two atoms of one element moves easily. So a species' gain of Bader electrons overstates what the hole draws from the slab, most of all where its atom is bonded to the surface. A bond here is a distance within about 0.4 Å of the sum of two covalent radii.", "scale": "The calculation gives only differences, so each functional is made to match one measured line of each element, which no shift depends on: F 1s at 694.31 eV in HF gas (as given by Beach, 1985); O 1s at 539.9 eV in H2O gas (as given by Ozaki et al., 2016); C 1s at 290.84 eV in CH4 gas (as given by Wang and Chong, 2025); Al 2p3/2 at 72.7 eV from the Fermi level in aluminium (as given by Preobrajenski et al., 2021), with HSE06 made to match r²SCAN on AlCl3 gas instead. ", "known_errors": "Our lab check was on OH, water and small molecules on oxides, half of them on TiO₂. r²SCAN missed 14 measured shifts between two lines of one element in one sample by 0.30 eV on average, or 11% of their mean size (HSE06 by 0.31 eV and PBEsol by 0.29 eV), and by 1.1 at most, and had the right sign in 14 of the 14 of 0.2 eV or more. It missed 4 distances between lines of unlike elements by 0.34 eV on average, or 0.16% (HSE06 by 0.26 eV and PBEsol by 0.53 eV), and by 0.5 at most. That met our own marks. It had no case like this one, with such a species on this sort of substrate, so these values' errors may be larger. The scale of Al is set in a metallic crystal, and carries over to other materials less well. On such scales r²SCAN's binding energies of gases were off from measurements by -0.1 to +0.1 eV for Sn, -1.2 to -0.3 eV for Ti, -1.1 to -0.3 eV for Cr, +0.3 to +0.4 eV for Fe and +0.2 to +0.9 eV for Co (at most 0.3%), and no other element was tested. A distance between such a line and another element's has that error too, and shifts between like compounds should be surer. On the molecules by which we chose the PAW files, r²SCAN's shifts differed on average from those of all-electron PySCF, whose whole core relaxes, by 0.03 eV for F (3%; 8 molecules; 0.01 eV in the final-state part alone), 0.03 eV for O (2%; 8 molecules; 0.05 eV in the final-state part alone), 0.05 eV for C (1%; 10 molecules; 0.03 eV in the final-state part alone) and 0.15 eV for Al (6%; 6 molecules; 0.09 eV in the final-state part alone). In tests on a few insulators and semiconductors, a line moved by 0.03 eV on average and 0.16 at most with the holes twice as far apart, at the same coverage (21 holes, in PBEsol); by 0.03 eV on average and 0.10 at most with a thicker slab (9 holes, in PBEsol); by 0.01 eV on average and 0.08 at most with a finer k-mesh (15 holes, in PBEsol); by 0.03 eV on average and 0.13 at most with a cutoff of 600 eV and exact projectors (9 holes, in r²SCAN). Between our thin slabs of one compound, the distance of the substrate's own lines from each other varies by up to about 0.4 eV (0.7 in SrTiO₃). No shift of a surface species from a free molecule was checked against measurements, and such a one also has the error of the face's vacuum level. The lines are for this coverage, and include the field of the species in the other cells. In three PBEsol tests outside metals, a quarter of the coverage moved a line by 0.14 to 0.37 eV, or 14 to 27% of the species' change to the vacuum level. A line also depends on its structure: bonds 0.02 Å shorter moved one molecule's Hf 4f by 0.22 eV.", "substrate": {"about": "Its own lines are of a hole on one atom near the clean slab's middle, which is only 4 Å under its outermost atoms, moved by their initial-state shifts to the mean of that element's atoms there.", "binding_energy_eV": {"Al 2p3/2": {"r²SCAN": 77.52, "HSE06": 77.42, "PBEsol": 77.28}, "O 1s": {"r²SCAN": 534.24, "HSE06": 534.16, "PBEsol": 534.34}}, "standard_deviation_of_those_atoms'_levels_in_r²SCAN_eV": {"Al": 0.13, "O": 0.04}, "electronic_permittivity_in_the_slab's_middle_in_r²SCAN": 3.1, "change_of_the_vacuum_level_from_the_clean_face's_in_r²SCAN_eV": 0.12}, "lines": [{"line": "F 1s", "atom": "F1", "which_is": "F in Hhfac (which has no bond to the surface), bonded to C", "atoms_like_it_with_itself": 6, "bond_lengths_ang": {"C": [1.35]}, "height_over_the_clean_face's_outermost_heavy_atom_ang": 4.6, "rerun": "So r²SCAN and HSE06 were run again from r²SCAN's own ground state, which stops sooner, with less of that transfer, and those are the values here. Where a transfer is real, the first value may be the better one. PBEsol's correction for the images takes the new dipole too. At first r²SCAN gave 693.27 eV.", "doubt": "Its energy was slow to settle, probably as electrons drifted into a level that the hole pulls down. So every functional's value may include some or all of that transfer, and a measured line may be split, or lie higher. ", "binding_energy_eV": {"r²SCAN": 693.5, "HSE06": 693.56, "PBEsol": 693.39}, "shifts": [{"from": "free Hhfac's F bonded to C (the mean of 6 such atoms, at 694.49 eV in r²SCAN, which lie from 694.41 to 694.63)", "eV": {"r²SCAN": -0.99, "HSE06": -0.97, "PBEsol": -1.06}, "initial-state_part_in_r²SCAN_eV": -0.17, "final-state_part_in_r²SCAN_eV": -0.82}], "in_r²SCAN": {"bader_charge_without_and_with_the_hole_e": [-0.65, 0.08], "species'_gain_of_bader_electrons_with_the_hole": 0.11, "range_of_the_like_atoms'_initial-state_shifts_from_this_one_eV": [-0.11, 0.19], "correction_for_the_hole's_images_already_included_eV": 2.74}}, {"line": "O 1s", "atom": "O2", "which_is": "O in Hhfac (which has no bond to the surface), bonded to C", "atoms_like_it_with_itself": 1, "bond_lengths_ang": {"C": [1.24]}, "hydrogen_bonds": ["accepted from O, 2.28 Å from the H", "accepted from O, 2.03 Å from the H", "accepted from O, 1.65 Å from the H"], "height_over_the_clean_face's_outermost_heavy_atom_ang": 2.7, "rerun": "So r²SCAN and HSE06 were run again from r²SCAN's own ground state, which stops sooner, with less of that transfer, and those are the values here. Where a transfer is real, the first value may be the better one. PBEsol's correction for the images takes the new dipole too. At first r²SCAN gave 537.06 eV.", "doubt": "Its energy was slow to settle, probably as electrons drifted into a level that the hole pulls down. So every functional's value may include some or all of that transfer, and a measured line may be split, or lie higher. The hole draws much of an electron from the slab, although its species has no bond to the surface. That state may be weak in a spectrum, whose main line would then lie higher.", "binding_energy_eV": {"r²SCAN": 537.4, "HSE06": 537.48, "PBEsol": 537.3}, "shifts": [{"from": "the substrate's own line", "eV": {"r²SCAN": 3.16, "HSE06": 3.33, "PBEsol": 2.96}, "initial-state_part_in_r²SCAN_eV": 3.4, "final-state_part_in_r²SCAN_eV": -0.24}, {"from": "free Hhfac's O bonded to C", "eV": {"r²SCAN": -1.51, "HSE06": -1.43, "PBEsol": -1.64}, "initial-state_part_in_r²SCAN_eV": -0.2, "final-state_part_in_r²SCAN_eV": -1.31}], "in_r²SCAN": {"bader_charge_without_and_with_the_hole_e": [-1.16, -0.71], "species'_gain_of_bader_electrons_with_the_hole": 0.41, "correction_for_the_hole's_images_already_included_eV": 2.41}}, {"line": "C 1s", "atom": "C3", "which_is": "C in Hhfac (which has no bond to the surface), bonded to O and 2 C", "atoms_like_it_with_itself": 2, "bond_lengths_ang": {"O": [1.24], "C": [1.42, 1.54]}, "height_over_the_clean_face's_outermost_heavy_atom_ang": 2.9, "binding_energy_eV": {"r²SCAN": null, "HSE06": null, "PBEsol": null}, "in_r²SCAN": {"range_of_the_like_atoms'_initial-state_shifts_from_this_one_eV": [0.0, 0.07]}}, {"line": "O 1s", "atom": "O4", "which_is": "O in Hhfac (which has no bond to the surface), bonded to H and C", "atoms_like_it_with_itself": 1, "bond_lengths_ang": {"H": [1.01], "C": [1.31]}, "hydrogen_bonds": ["accepted from O, 2.24 Å from the H", "donated to O, 1.65 Å from the H"], "height_over_the_clean_face's_outermost_heavy_atom_ang": 2.8, "rerun": "So r²SCAN and HSE06 were run again from r²SCAN's own ground state, which stops sooner, with less of that transfer, and those are the values here. Where a transfer is real, the first value may be the better one. PBEsol's correction for the images takes the new dipole too. At first r²SCAN gave 538.95 eV.", "doubt": "Its energy was slow to settle, probably as electrons drifted into a level that the hole pulls down. So every functional's value may include some or all of that transfer, and a measured line may be split, or lie higher. ", "binding_energy_eV": {"r²SCAN": 539.23, "HSE06": 539.3, "PBEsol": 539.09}, "shifts": [{"from": "the substrate's own line", "eV": {"r²SCAN": 4.99, "HSE06": 5.15, "PBEsol": 4.75}, "initial-state_part_in_r²SCAN_eV": 4.62, "final-state_part_in_r²SCAN_eV": 0.37}, {"from": "free Hhfac's O bonded to H and C", "eV": {"r²SCAN": -1.2, "HSE06": -1.11, "PBEsol": -1.31}, "initial-state_part_in_r²SCAN_eV": 0.01, "final-state_part_in_r²SCAN_eV": -1.21}], "in_r²SCAN": {"bader_charge_without_and_with_the_hole_e": [-1.2, -0.75], "species'_gain_of_bader_electrons_with_the_hole": 0.35, "correction_for_the_hole's_images_already_included_eV": 2.44}}, {"line": "C 1s", "atom": "C5", "which_is": "C in Hhfac (which has no bond to the surface), bonded to 3 F and C", "atoms_like_it_with_itself": 2, "bond_lengths_ang": {"F": [1.32, 1.34, 1.35], "C": [1.54]}, "height_over_the_clean_face's_outermost_heavy_atom_ang": 3.2, "rerun": "So r²SCAN and HSE06 were run again from r²SCAN's own ground state, which stops sooner, with less of that transfer, and those are the values here. Where a transfer is real, the first value may be the better one. PBEsol's correction for the images takes the new dipole too. At first r²SCAN gave 297.43 eV.", "doubt": "Its energy was slow to settle, probably as electrons drifted into a level that the hole pulls down. So every functional's value may include some or all of that transfer, and a measured line may be split, or lie higher. ", "binding_energy_eV": {"r²SCAN": 297.72, "HSE06": 298.05, "PBEsol": 297.41}, "shifts": [{"from": "free Hhfac's C bonded to 3 F and C (the one at 298.76 eV in r²SCAN, 1.32, 1.34, 1.35 and 1.54 Å from its heavy neighbours)", "eV": {"r²SCAN": -1.03, "HSE06": -1.0, "PBEsol": -1.14}, "initial-state_part_in_r²SCAN_eV": -0.13, "final-state_part_in_r²SCAN_eV": -0.9}], "in_r²SCAN": {"bader_charge_without_and_with_the_hole_e": [1.87, 0.91], "species'_gain_of_bader_electrons_with_the_hole": 0.14, "range_of_the_like_atoms'_initial-state_shifts_from_this_one_eV": [0.0, 0.31], "correction_for_the_hole's_images_already_included_eV": 2.61}}, {"line": "C 1s", "atom": "C6", "which_is": "C in Hhfac (which has no bond to the surface), bonded to H and 2 C", "atoms_like_it_with_itself": 1, "bond_lengths_ang": {"H": [1.08], "C": [1.36, 1.42]}, "height_over_the_clean_face's_outermost_heavy_atom_ang": 3.0, "binding_energy_eV": {"r²SCAN": null, "HSE06": null, "PBEsol": null}}], "agreement_of_the_functionals": {"shifts_whose_sign_they_agree_on": 6, "shifts_whose_sign_they_disagree_on": 0, "their_mean_span": "0.23 eV, or 11% of the shifts' mean size"}, "clean_face's_top_atoms'_binding_energies_in_r²SCAN_eV": ["O bonded to H and 2 Al, 0.0 Å deep: 535.89", "O bonded to 4 Al, 2.2 Å deep: 534.48"], "structure": {"about": "In Å, with z along the outward normal. The atoms with lines are numbered, and the rest of the species and the slab's nearest atoms follow.", "cell_ang": [[12.576, 0.0, 0.0], [-6.288, 10.891, 0.0], [0.0, 0.0, 22.0]], "atoms": ["F1 0.00 0.00 0.00", "O2 1.57 4.13 -1.91", "C3 2.35 3.19 -1.71", "O4 -0.34 2.44 -1.79", "C5 3.82 3.53 -1.42", "C6 1.94 1.83 -1.60", "C 0.61 1.55 -1.64", "C 0.08 0.16 -1.34", "F 0.90 -0.79 -1.80", "F -1.14 -0.05 -1.83", "F 4.66 2.57 -1.86", "F 4.18 4.69 -1.94", "F 3.97 3.60 -0.08", "H 2.66 1.04 -1.43", "H 0.13 3.33 -1.89", "H 1.03 3.61 -3.79", "H 5.59 1.83 -3.74", "H -1.41 2.25 -3.75", "H 2.15 5.38 -3.73", "H 2.00 -1.29 -3.74", "H -2.50 0.29 -3.73", "H 3.20 0.60 -3.81", "H 4.69 6.48 -3.73", "H 4.21 4.20 -4.54", "O 0.91 3.16 -4.63", "H 5.84 8.42 -3.76", "O 3.47 3.57 -4.57", "O -0.10 0.48 -4.57", "H 0.65 1.10 -4.58", "H 6.72 3.76 -3.77", "O 5.42 1.58 -4.65", "O 1.84 5.60 -4.61", "O 1.83 -1.53 -4.65", "O 4.52 6.25 -4.65", "O -1.75 2.49 -4.62", "O 2.76 0.92 -4.60", "O -2.66 0.03 -4.64", "O -1.01 5.13 -4.58", "O 6.34 4.04 -4.60"]}, "run_times": ["the ground state of a slab in VASP, in PBEsol and then r²SCAN and then HSE06, with its answer to a field (169 atoms): 2,087 s on 16 vCPUs (AMD EPYC).", "a core hole of a slab in VASP, in PBEsol and then r²SCAN and then HSE06, 6 runs (169 atoms): 1,486 to 3,017 s each on 16 vCPUs (AMD EPYC, Intel Xeon).", "a core hole of a slab in VASP, in r²SCAN and then HSE06, 4 runs (169 atoms): 1,697 to 2,126 s each on 16 vCPUs (AMD EPYC, Intel Xeon)."]}